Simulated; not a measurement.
{"formula": "BaIn", "space_group": "I4/mmm", "property": "optical response and colour of a metal", "method": {"name": "r²SCAN", "program": "dft", "known_error": "In our tests on 21 metals, its reflectance near 633 nm missed the measured one by 4 percentage points in the median, but by 19 to 28 in copper, TiN and AuAl₂, and in an earlier test by 38 in VN."}, "notes": ["The spectrum is that of independent particles, without local fields or spin–orbit coupling. The free electrons' damping isn't calculated, but taken as 0.1 eV. The transitions between bands are smeared by 0.1 eV, and their lifetimes, which would smooth peaks and dips, are left out.", "A reflectance is a flat surface's at normal incidence, and the colour is that of its mirror reflection in daylight. They and ε are means over polarisations. The film is free-standing and has that mean ε, and the sunlight is AM1.5G. The sphere is far smaller than the wavelength, and a value for a range is a mean over photon energy. The dip is the lowest clear local minimum from 390 to 750 nm, and its place is only rough.", "The lowest plasmon is taken as the first energy at which ε₁ rises through zero with an ε₂ under 2, or under 5 if that zero is sharp. The strongest peak of energy loss can lie far higher. Over 8 eV ε₁ often grazes zero, so the plasmon can be many eV wide, and another zero could have counted. Its energy hasn't been tested against measurement."], "structure": {"cell": {"a": 8.015, "c": 9.344}, "sites": [["Ba", "4d", 0, 0.5, 0.25], ["Ba", "4e", 0, 0, 0.1886], ["In", "8h", 0.3059, 0.3059, 0]], "relaxed_in": "r²SCAN", "starting_structure": "a calculated one from the Alexandria database"}, "values": {"unscreened_plasma_energy_of_free_electrons_eV": 2.77, "least_unscreened_plasma_energy_over_polarisations_eV": 2.01, "polarisation_of_plasmon_and_onset": "along c", "lowest_plasmon_eV": 9.42, "interband_onset_eV": null, "reflectance_percent": {"450 nm": 44, "550 nm": 45, "633 nm": 55, "650 nm": 56}, "permittivity_at_633_nm": {"ε1": -4.8, "ε2": 13}, "dip_in_reflectance": {"wavelength_nm": 480, "reflectance_percent": 41}, "interband_ε2": {"0.5 eV": 35, "0.75 eV": 29, "1 eV": 20, "1.25 eV": 25, "1.5 eV": 24, "2 eV": 12, "3 eV": 10, "5 eV": 4.7}, "plasmonic_quality_−ε1/ε2_at_633_nm": 0.36, "colour_CIELAB": {"L*": 74, "a*": 7, "b*": 4, "C*": 8}, "sunlight_absorbed_by_an_opaque_piece_percent": 47, "daylight_through_a_10_nm_film_percent": 39, "width_of_hyperbolic_range_eV": 0.0, "absorption_of_a_small_sphere_in_water_um2_per_um3": {"400 to 700 nm": 23, "700 to 1350 nm": 6.5}, "mean_interband_ε2_from_800_to_2500_nm": 25}, "ground_state": {"method": "r²SCAN", "program": "dft", "energy_above_hull_meV_per_atom": 7, "magnetic_order": "none"}, "notes_on_the_results": {"notes": ["The free electrons' plasma energy is 2.77 eV (2.0 across c and 3.9 along c). The plasmon is given for light polarised along c, where the crystal conducts best. That polarisation's ε₁ first rises through zero at 1.44 eV, but with an ε₂ of 13 that is too damped to count as a plasmon. The lowest zero that is sharp, or has little loss, is the plasmon at 9.42 eV.", "Up to 8 eV, the mean ε₂ of the transitions between bands has a local peak of 25 at 1.4 eV. For light polarised along c, the ε₂ of the transitions between bands is already over 1 at 0.3 eV, the lowest energy that is looked at, so no onset is given. A clear window, in which it stays under 1 just above the plasmon, is looked for only where the plasmon lies under 5 eV.", "At 633 nm, depending on the polarisation, it reflects 57% across c and 52% along c, a contrast of 5 points.", "The absorption of a small sphere of it in water has no strong, clear peak between 0.5 and 5 eV, but rises to 127 μm² per μm³ by 5 eV. The sphere's plasmon needs ε₁ near −3.5 and a small ε₂.", "From 0.33 eV to 1.43 eV, ε₁ is negative for one polarisation and positive for another, and that is the widest of several such stretches. But to count as hyperbolic it has to be larger in size than ε₂ in both, and no such range is 0.05 eV wide. Within that stretch it comes nearest at 1.12 eV, where ε is 14 + 25i across c and −7.2 + 12i along c.", "The remaining notes are on the crystal's structure and ground state.", "The crystal lies 7 meV per atom above another structure of this formula, one from the Materials Project in space group Cmcm."]}, "run_times": {"this_property": ["r²SCAN single point with independent-particle optics (8 atoms, 192 k-points, 48-point k-mesh for the optics, 146 bands, k·p interpolation between the k-points): 58 s on 4 vCPUs (AMD EPYC)."]}}